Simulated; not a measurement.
{"formula": "GaAl2N3", "space_group": "Cm", "property": "doping limits", "method": {"name": "r²SCAN supercells of the charged native defects, at one k-point, corrected for their size, and set against HSE06's band edges", "program": "VASP 6.6.1, with our DFT code for the band edges and the permittivity, and pydefect 0.10.1 for the correction", "known_error": "Where two crystals' limits differed by 0.75 eV or more, the one with the lower value had reached the higher measured carrier density in 26 of 26 p-type pairs, mostly against three oxides, and 36 of 47 n-type ones, and in wide gaps the limits can be too hopeful by 0.7 eV or more."}, "notes": ["The limits are from vacancies of Ga, Al and N; interstitial Ga, Al and N; the antisites N on Ga, N on Al, Ga on N, Al on N and Ga on Al. Of the sites of Al and N, only three each were calculated. Net charges are in brackets, with any spin. With its electrons paired, each is taken at its usual charges, or, if it has none, at growing charges of both signs, up to one that is too great for it, and beyond 4 only as far as its ions' full charges lead. Unpaired electrons are tried where one of those states has a level for them. A listed state needn't be the defect's stable one anywhere in the gap, and at a high charge may include carriers that the host traps beside it. The supercell has 96 atoms, and its images lie 9.7 Å apart. There, at one mean-value k-point, away from Γ, VASP relaxed 189 defect structures with PBEsol, and then, with r²SCAN, each defect's best at each charge that it held. A relaxation stops, often at its first step in the second functional, once it is predicted to gain under 4 meV more in the first or 8 meV in the second, and that gain is counted. One that runs out of steps may have up to 50 meV left. The size correction (after Kumagai and Oba) uses a static permittivity of 8.3 to 9.5 by axis.", "A limit is the Fermi level at which the first of these native defects costs nothing, and says nothing of whether a dopant dissolves or is shallow.", "The remaining notes are on the crystal's structure and ground state.", "The gap in r²SCAN is typically 20 to 30% too narrow, by our tests."], "caution": "Some of these results are doubtful; see the notes after them.", "structure": {"cell": {"a": 11.475, "b": 3.131, "c": 7.414, "beta": 104.81}, "sites": [["Ga", "2a", 0, 0, 0], ["Ga", "2a", 0.3325, 0, 0.6641], ["Al", "2a", 0.0556, 0, 0.6086], ["Al", "2a", 0.3866, 0, 0.2773], ["Al", "2a", 0.6655, 0, 0.3325], ["Al", "2a", 0.7208, 0, 0.945], ["N", "2a", 0.1281, 0, 0.8691], ["N", "2a", 0.1785, 0, 0.4785], ["N", "2a", 0.4621, 0, 0.5367], ["N", "2a", 0.5144, 0, 0.1574], ["N", "2a", 0.7913, 0, 0.2067], ["N", "2a", 0.8451, 0, 0.8202]], "relaxed_in": "r²SCAN", "starting_structure": "a calculated one from the Materials Project"}, "values": {"host_band_gap_eV": 4.68, "p_type_limit_above_valence_band_eV": 0.45, "n_type_limit_below_conduction_band_eV": -0.15, "growth_for_these_limits": "the best for each doping"}, "ground_state": {"method": "r²SCAN", "program": "our DFT code", "energy_above_hull_meV_per_atom": 6, "magnetic_order": "none"}, "notes_on_the_results": {"notes": ["Aligned by the mean electrostatic potential, HSE06's valence-band top lies 0.63 eV below r²SCAN's, and its conduction-band bottom 0.16 eV above r²SCAN's, whose gap is 3.89 eV with the supercell's settings. The chemical potentials are bounded by the crystal's competing phases, calculated in our DFT code with r²SCAN at 0 K, and by N₂ at 1000 K and 1 bar, with free energies from CODATA and the NIST-JANAF tables. Any lower form of its own formula is ignored. These energies put the crystal 6 meV per atom above its competing phases of other formulas, which is within the functional's error, so it is taken as level with them, which narrows the chemical potentials' range or fixes them.", "p-type limit: 0.45 eV, counted from the valence-band top into the gap. With the Fermi level there, the N vacancy (3+) costs nothing. This is with chemical potentials, counted from the elements at 0 K, of −0.28 eV for Ga, −2.23 eV for Al and −1.03 eV for N, in equilibrium with N₂ gas at 1000 K and 1 bar, solid AlN from the Materials Project and solid GaN from the Materials Project.", "In that growth, with the Fermi level at the valence-band top, the formation energies, in the order in which the donors would pin it, are −1.36 eV for the N vacancy (3+), −0.73 eV for the N vacancy (2+, spin 1/2), −0.10 eV for the N vacancy (+), −0.27 eV for Ga on N (4+), 0.17 eV for interstitial Al (3+), 0.89 eV for Al on N (4+), 0.83 eV for interstitial Ga (3+), 1.39 eV for Al on N (5+, spin 1/2), 1.05 eV for Ga on N (3+, spin 1/2), 2.33 eV for Al on N (6+), 2.63 eV for interstitial N (3+), 3.05 eV for Al on N (3+, spin 1/2), 2.80 eV for Ga on N (2+), 3.03 eV for interstitial N (2+, spin 1/2), 3.13 eV for interstitial Ga (2+, spin 1/2), 4.42 eV for interstitial Al (2+, spin 1/2), 5.08 eV for Al on N (2+), 5.70 eV for N on Ga (2+), 5.87 eV for N on Al (2+), 3.58 eV for interstitial N (+, spin 1), 5.11 eV for Ga on N (+, spin 1/2), 5.75 eV for interstitial Ga (+), 6.65 eV for N on Ga (+, spin 1/2), 6.86 eV for N on Al (+, spin 1/2) and 7.84 eV for Al on N (+, spin 1/2). Where a defect costs more at a greater charge, by these energies it never takes that charge with the Fermi level in the gap. Around the N vacancy (3+), its nearest Al (at first 1.89 Å away) moves about 0.65 Å outwards, and its 3 nearest Ga (at first 1.93 Å away) move about 0.35 Å outwards.", "n-type limit: −0.15 eV, counted from the conduction-band bottom into the gap, and so inside the band. Only with the Fermi level there would the Al vacancy (3−) cost nothing. In a gap this wide, the error in that edge leaves it open whether n-type doping is hindered. This is with chemical potentials, counted from the elements at 0 K, of 0.00 eV for Ga, −1.96 eV for Al and −1.31 eV for N, in equilibrium with elemental Ga, solid AlN from the Materials Project and solid GaN from the Materials Project.", "In that growth, with the Fermi level at the conduction-band bottom, the formation energies, in the order in which the acceptors would pin it, are 0.45 eV for the Al vacancy (3−), 0.76 eV for the Ga vacancy (3−), 3.51 eV for the N vacancy (3−), 2.43 eV for the Ga vacancy (2−, spin 1/2), 2.47 eV for the Al vacancy (2−, spin 1/2), 5.56 eV for N on Al (4−), 2.80 eV for the N vacancy (2−, spin 1/2), 9.40 eV for N on Al (6−), 6.55 eV for N on Ga (4−), 5.05 eV for interstitial N (3−), 8.46 eV for N on Al (5−, spin 1/2), 5.47 eV for N on Al (3−, spin 1/2), 7.43 eV for Ga on N (4−), 6.14 eV for N on Ga (3−, spin 1/2), 6.65 eV for Ga on N (3−, spin 1/2), 2.42 eV for the N vacancy (−), 5.32 eV for Ga on N (2−), 10.79 eV for Al on N (4−), 5.52 eV for interstitial N (2−, spin 1/2), 6.69 eV for N on Al (2−), 6.75 eV for N on Ga (2−), 10.17 eV for Al on N (3−, spin 1/2), 4.24 eV for interstitial N (−), 8.99 eV for Al on N (2−), 5.95 eV for Ga on N (−, spin 1/2), 7.41 eV for N on Al (−, spin 1/2), 7.59 eV for N on Ga (−, spin 1/2) and 9.43 eV for Al on N (−, spin 1/2). Where a defect costs more at a greater charge, by these energies it never takes that charge with the Fermi level in the gap. Around the Al vacancy (3−), its 4 nearest N (at first 1.90 Å away) move by 0.2 to 0.6 Å outwards.", "HSE06 often falls short in a gap this wide. DD-RSH-CAM, a hybrid whose exact exchange follows the crystal's screening in r²SCAN, puts the band edges 5.4 eV apart, by our DFT code and without spin–orbit coupling. With its edges in place of HSE06's, the same defects would give a p-type limit of 1.00 eV and an n-type limit of 0.03 eV. In our tests on four oxides and nitrides, published n-type limits lay within about 0.2 eV of DD-RSH-CAM's, and three p-type ones between the two hybrids'.", "N on Ga (4+), N on Ga (3+), N on Al (4+), N on Al (3+), Ga on N (6+) and Ga on N (5+) are left out, since each doesn't hold that charge here, and takes electrons from the valence band or from distant atoms. N on Ga (6−), N on Ga (5−), Ga on Al (2−) and Ga on Al (−) are left out, since each doesn't hold that charge here, and gives electrons to the conduction band or to distant atoms. Whether a defect holds a charge was tested only in PBEsol or r²SCAN, so a state that is left out might be held with the Fermi level between r²SCAN's band edge and HSE06's. Both limits lie beyond r²SCAN's own band edges, so such a state could pin the Fermi level sooner. A hole or an electron in a wide orbital that is made of a band's own states is taken to move with that band's edge from r²SCAN to HSE06. The formation energies above include that change, which is 0.16 eV for interstitial Al (2+, spin 1/2)."]}, "run_times": {"this_property": ["Our DFT code, r²SCAN single point (12 atoms, 81 k-points): 15 s on 4 vCPUs (AMD EPYC 7R13).", "Our DFT code, HSE06 single point (12 atoms, 48 k-points): 28 s on 16 vCPUs (AMD EPYC).", "Our DFT code, r²SCAN single point with band energies (12 atoms, 162 k-points, bands at 4 k-points): 13 s on 4 vCPUs (AMD EPYC).", "Our DFT code, r²SCAN DFPT Γ-point phonons, permittivity and Born charges with their ground state (12 atoms, 81 k-points, further k-points of its own for the field's response): 54 s on 4 vCPUs (Intel Xeon 6975P-C).", "pydefect, finite-size charge corrections, 243 runs: 2 to 4 s each on 4 vCPUs, summing to 10 min.", "Our DFT code, r²SCAN DFPT permittivity and Born charges with their ground state (12 atoms, 81 k-points, further k-points of its own for the field's response): 15 s on 4 vCPUs (AMD EPYC).", "Our DFT code, RPA@r²SCAN dielectric matrix at one q-point with its ground state (12 atoms, 9 k-points, 1,156 empty bands, 150 eV screening cutoff): 21 s on 16 vCPUs (AMD EPYC).", "Our DFT code, DD-RSH-CAM single point (12 atoms, 48 k-points): 32 s on 16 vCPUs (AMD EPYC).", "Its runs, timed or not, include those on the perfect crystal, and any on an element, but not those behind its hull of competing phases."]}}